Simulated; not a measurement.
{"formula": "C22H32N2NiO10", "space_group": "P1", "property": "effective masses", "method": {"name": "r²SCAN+rVV10 without spin–orbit coupling or phonons, as the bare bands' conductivity masses, averaged over each edge's carriers at 300 K", "program": "The DFT code and BoltzTraP2 26.3.1"}, "notes": ["A carrier's mass is the harmonic mean over directions.", "The distance to the next band is the least at one k-point, among the states within 0.1 eV of the edge.", "A density-of-states mass is that of one band with both spins which would hold as many carriers.", "The moments are held in their order, which a real crystal may have lost at 300 K. Another order, even of nearly the same energy, can halve or double a heavy mass.", "Values are capped at 50 mₑ. A heavier mass is only rough, and the interpolation's noise can make it far too light.", "Coordinates of k are in the reciprocal axes of the conventional cell.", "The remaining notes are on the crystal's structure and ground state.", "Without a U, the gap in r²SCAN+rVV10 of a compound with moments on an open d shell can be several times too narrow.", "r²SCAN+rVV10 can choose the wrong magnetic order, or give one to a crystal that really has none."], "caution": "Some of these results are doubtful; see the notes after them.", "values": {"electron_mass_mₑ": 35, "electron_masses_by_direction_mₑ": {"along a": 13, "along [01−1]": "over 50", "at 21° from b": "over 50"}, "electron_density_of_states_mass_mₑ": 8.6, "effective_density_of_conduction_states_at_300_K_per_cm3": 6.3e+20, "conduction_bottom_at": "zone-boundary point k = (0.5, 0, 0)", "distance_to_the_next_conduction_band_of_its_spin_eV": 0.24, "distance_to_the_conduction_bottom_of_the_other_spin_eV": 0.88, "hole_mass_mₑ": 21, "hole_masses_by_direction_mₑ": {"at 16° from a": 13, "at 16° from [01−1]": 24, "at 18° from b": 40}, "hole_density_of_states_mass_mₑ": 5.9, "effective_density_of_valence_states_at_300_K_per_cm3": 3.6e+20, "valence_top_at": "zone-boundary point k = (0.5, 0.5, 0)", "distance_to_the_next_valence_band_of_its_spin_eV": 0.05, "distance_to_the_valence_top_of_the_other_spin_eV": 0.1}, "structure": {"cell": {"a": 7.312, "b": 7.047, "c": 11.145, "alpha": 75.88, "beta": 86.17, "gamma": 85.92}, "sites": [["N", "1a", -0.0059, -0.0057, 0], ["N", "1a", 0.2015, 0.1753, 0.2917], ["H", "1a", 0.0585, 0.4516, 0.2639], ["H", "1a", 0.059, 0.0586, 0.8059], ["H", "1a", 0.1387, 0.1066, 0.4857], ["H", "1a", 0.1792, 0.8001, 0.4018], ["H", "1a", 0.182, 0.7573, 0.9896], ["H", "1a", 0.2253, 0.577, 0.8296], ["H", "1a", 0.2619, 0.432, 0.3467], ["H", "1a", 0.2773, 0.4505, 0.1843], ["H", "1a", 0.3262, 0.7928, 0.629], ["H", "1a", 0.3552, 0.0397, 0.9133], ["H", "1a", 0.3865, 0.2669, 0.0203], ["H", "1a", 0.4179, 0.0379, 0.4086], ["H", "1a", 0.4543, 0.0778, 0.7029], ["H", "1a", 0.4864, 0.2065, 0.2739], ["H", "1a", 0.496, 0.6527, 0.4673], ["H", "1a", 0.4612, 0.7448, 0.0712], ["H", "1a", 0.5457, 0.548, 0.0397], ["H", "1a", 0.6225, 0.3612, 0.418], ["H", "1a", 0.6301, 0.78, 0.867], ["H", "1a", 0.6765, 0.6112, 0.2579], ["H", "1a", 0.7037, 0.4754, 0.8209], ["H", "1a", 0.7307, 0.9151, 0.0731], ["H", "1a", 0.7639, 0.4205, 0.2166], ["H", "1a", 0.7324, 0.0648, 0.9217], ["H", "1a", 0.8466, 1.027, 0.588], ["H", "1a", 0.8331, 0.8865, 0.298], ["H", "1a", 0.8507, 0.3064, 0.6657], ["H", "1a", 0.9481, 0.181, 0.3906], ["H", "1a", 0.9658, 0.7465, 0.927], ["H", "1a", 1.002, 0.4956, 0.4729], ["H", "1a", 0.9865, 0.2624, 0.8673], ["H", "1a", 0.9861, 0.6964, 0.0904], ["Ni", "1a", 0.1052, 0.0787, 0.1454], ["C", "1a", 0.0343, 0.7858, 1.0013], ["C", "1a", 0.0464, 0.8817, 0.4046], ["C", "1a", 0.0688, 0.1241, 0.8847], ["C", "1a", 0.0784, 0.0938, 0.4005], ["C", "1a", 0.1995, 0.3908, 0.2705], ["C", "1a", 0.2642, 0.1733, 0.8958], ["C", "1a", 0.2944, 0.5152, 0.7578], ["C", "1a", 0.3297, 0.313, 0.7782], ["C", "1a", 0.3511, 0.6351, 0.6447], ["C", "1a", 0.3913, 0.0911, 0.3103], ["C", "1a", 0.4197, 0.2338, 0.6864], ["C", "1a", 0.4426, 0.5578, 0.5524], ["C", "1a", 0.446, 0.9306, 0.2443], ["C", "1a", 0.4791, 0.3552, 0.5741], ["C", "1a", 0.7525, 0.2144, 0.0663], ["C", "1a", 0.7706, 0.7611, 0.7135], ["C", "1a", 0.7729, 0.5577, 0.7371], ["C", "1a", 0.7951, 0.0397, 0.011], ["C", "1a", 0.8538, 0.8689, 0.6038], ["C", "1a", 0.854, 0.4643, 0.649], ["C", "1a", 0.939, 0.7737, 0.5177], ["C", "1a", 0.9368, 0.5699, 0.5401], ["O", "1a", 0.2575, 0.257, 0.0016], ["O", "1a", 0.3356, 0.8906, 0.1718], ["O", "1a", 0.5171, 0.6875, 0.0051], ["O", "1a", 0.5759, 0.2674, 0.4936], ["O", "1a", 0.6022, 0.8479, 0.2636], ["O", "1a", 0.5948, 0.2973, 0.0566], ["O", "1a", 0.6902, 0.8635, 0.7927], ["O", "1a", 0.7208, 0.4744, 0.287], ["O", "1a", 0.8771, 0.2667, 0.1233], ["O", "1a", 0.9678, 0.8765, 0.2893]], "relaxed_in": "r²SCAN+rVV10", "starting_structure": "a measured one from the Crystallography Open Database"}, "ground_state": {"method": "r²SCAN+rVV10", "program": "dft", "energy_above_hull_meV_per_atom": 144, "magnetic_order": "ferromagnetic", "kind_of_order_is_decided_in_this_method": false}, "notes_on_the_results": {"notes": ["Electrons, whose edge lies at the zone-boundary point k = (0.5, 0, 0): 12.8 mₑ along a, 160 along [01−1] and 1400 at 21° from b, with a harmonic mean of 35.1. Their density-of-states mass, that of one band with both spins which would hold as many carriers as all their valleys do, is 8.59 mₑ. At the edge's own wavevector, the next band of its spin lies 0.32 eV higher. Among the states within 0.1 eV of the edge, that vertical distance falls to about 0.24 eV. The other spin's edge lies about 0.88 eV higher.", "HSE06 puts the conduction bottom at zone-boundary point k = (0, 0.5, 0), so the electrons' masses may differ from these.", "HSE06 puts the valence top at zone-boundary point k = (0.5, 0, 0.5), so the holes' masses may differ from these.", "The remaining notes are on the crystal's structure and ground state.", "Its volume ends 6% smaller than in the measured structure from which it began. The calculation leaves out thermal and zero-point expansion.", "The magnetic order is undecided, since the lowest states are too close to rank with confidence. The spins lie 7.0 Å or more apart and hardly couple, so they would be paramagnetic at all but the lowest temperatures.", "The gap depends on the order: in r²SCAN+rVV10 and on the same k-points, another state, with opposed spins and no net moment, has a gap that is 0.06 eV wider."], "on_the_method": {"known_error": "We have no test on magnets or on crystals of molecules or on bands as narrow as its electrons' and holes', whose masses depend strongly on the functional, and whose real carriers often hop as small polarons."}}, "run_times": {"this_property": ["r²SCAN+rVV10 single point with band energies, 4 runs (67 atoms, 90 k-points, spin-polarised): from 2.4 min (bands at 55 k-points) to 8.2 min (bands at 320 k-points) on 16 vCPUs (Intel Xeon), summing to 22 min.", "BoltzTraP2, band interpolation and Boltzmann transport (67 atoms, 7 bands, 95 irreducible k-points): 3 s on 4 vCPUs (Intel Xeon).", "Together these used 6.0 vCPU-hours."]}}